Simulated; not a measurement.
{"formula": "CrMnB", "space_group": "C2/m", "property": "relaxed structure and formation energy", "method": {"name": "r²SCAN", "program": "dft", "known_error": "On magnetic metals in our tests, it missed measured formation enthalpies by 0.08 eV per atom and volumes by 2% on average. Its competing phases and elements may have used one too. Put on one zero, their energies agreed within 0.13 meV per atom in nine of ten, but about one magnetic run in fifty ended in another state."}, "notes": ["A learned potential took the relaxation's first steps, and DFT finished it. No distortion of lower symmetry was looked for, except any that an order of spins or orbitals brings, so the crystal may be unstable against one.", "The hull is built from a list of measured and predicted phases of these elements, in the same method. Most of those were relaxed by a learned potential and then loosely by DFT, which in a few left the potential's cell as it was.", "In our tests the cohesive energies of 22 transition metals missed by 0.4 eV per atom on average, and a compound carries its elements' errors in proportion.", "The states at the Fermi level are averaged over about 0.1 eV.", "r²SCAN puts the magnetic metals Cr, Fe and Co too low in energy beside many of their compounds, so one that has been made can seem unstable, most of all where that element is among its competing phases. In our tests, the formation energies of CoSb, Co₂P, Zr₂Co, HfCo₂, FeGe, FeSi and Cr₃Si lay about 0.1 to 0.2 eV per atom above measured ones, but those of Pt's alloys with Cr or Fe (CrPt₃, FePt, FePt₃ and Fe₃Pt) lay about as far below.", "r²SCAN can give a metal moments that are too large, or that the real one lacks, and can choose the wrong order."], "structure": {"cell": {"a": 7.221, "b": 4.281, "c": 5.148, "beta": 134.39}, "sites": [["Cr", "4i", 0.1611, 0, 0.4905], ["Mn", "4i", 0.3277, 0, 0.1684], ["B", "4g", 0, 0.278, 0]], "relaxed_in": "r²SCAN", "before_relaxation": {"source": "a calculated one, made by putting other elements into a structure from the Materials Project or the Crystallography Open Database and relaxing it with the learned potential PET-OMat", "space_group": "Fmmm", "cell": {"a": 4.193, "b": 7.137, "c": 7.248}, "sites": [["Cr", "8h", 0, 0.1617, 0], ["Mn", "8i", 0, 0, 0.3353], ["B", "8f", 0.25, 0.25, 0.25]]}}, "values": {"formation_energy_eV_per_atom": -0.25, "energy_above_hull_meV_per_atom": 63, "cohesive_energy_eV_per_atom": 4.55, "band_gap_eV": 0.0, "states_at_fermi_level_per_eV_per_atom": 0.49, "unenhanced_sommerfeld_coefficient_mJ_per_K2_per_mol_of_atoms": 1.15, "density_g_per_cm3": 6.88, "volume_Å3_per_atom": 9.48, "magnetic_order": "antiferromagnetic", "kind_of_order_is_decided_in_this_method": true, "net_moment_μB_per_formula_unit": 0.0, "dimensions_of_bonding": 3, "is_polar": false, "nearest_neighbours_Å": {"B–B": 1.9, "Mn–B": 2.17, "Cr–B": 2.19}, "neighbours": {"Cr": "4 B (2 at 2.19 and 2 at 2.24 Å), 3 Cr (1 at 2.40 and 2 at 2.46 Å) and 8 Mn at 2.64 to 2.78 Å", "Mn": "4 B (2 at 2.17 and 2 at 2.21 Å), 3 Mn (1 at 2.44 and 2 at 2.47 Å) and 8 Cr at 2.64 to 2.78 Å", "B": "1 B at 1.90 Å, 4 Mn (2 at 2.17 and 2 at 2.21 Å) and 4 Cr (2 at 2.19 and 2 at 2.24 Å)"}, "lowest_mixture_of_other_formulas": [{"formula": "MnB", "space_group": "Pnma", "share_of_atoms": 0.667, "formation_energy_eV_per_atom": -0.468, "structure_is_from": "the Materials Project"}, {"formula": "Cr", "share_of_atoms": 0.333}], "energy_above_that_mixture_meV_per_atom": 63}, "notes_on_the_results": {"notes": ["The crystal's relaxation began in space group Fmmm with 6 atoms in the primitive cell, and didn't keep that symmetry.", "The formation energy is relative to antiferromagnetic bcc Cr, antiferromagnetic δ-Mn (lower in r²SCAN than its usual form) and α-rhombohedral B.", "Another structure of this formula, one from OQMD in space group Fddd, lies 3 meV per atom below the crystal, which counts as a tie, and its volume is about 2% smaller."]}, "run_times": {"relaxation_and_ground_state": ["The learned potential PET-OMat, first guess at the structure, which DFT may not use (6 atoms): 8 s on 4 vCPUs (AMD EPYC).", "r²SCAN single point, 22 runs: from 8 s (6 atoms, 192 k-points, spin-polarised) to 38 s (6 atoms, 12×12×12 k-mesh, spin-polarised) on 4 vCPUs (AMD EPYC), summing to 7.1 min.", "r²SCAN single point, 22 runs (spin-polarised): from 7 s (12 atoms, 432 k-points, light settings) to 25 s (6 atoms, 1,536 k-points) on 16 vCPUs (AMD EPYC), summing to 4.3 min.", "r²SCAN relaxation, 6 runs (spin-polarised): from 11 s (6 atoms, 9×9×9 k-mesh, 7 steps) to 38 s (6 atoms, 9×9×9 k-mesh, 11 steps) on 16 vCPUs (AMD EPYC), summing to 2.0 min.", "r²SCAN single point with band energies (12 atoms, 864 k-points, bands at 534 k-points, spin-polarised): 33 s on 16 vCPUs (AMD EPYC).", "Together these used 2.3 vCPU-hours."]}}